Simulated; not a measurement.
{"formula": "LaPd3Zn2", "space_group": "P6/mmm", "property": "Bader charges", "method": {"name": "r²SCAN, with Bader's analysis of the density", "program": "our DFT code", "known_error": "In our tests on over 100 crystals, our DFT code's and VASP's mean charges of an element differed by 0.01 e in the median, and by about 0.3 e at most, in perchlorates, where our DFT code's match a calculation with all the electrons."}, "notes": ["A Bader charge is not an oxidation state: in a salt it's usually smaller, and in an alloy it also counts how the atoms share the space.", "Our own script averages the atoms' charges, and gives any maximum of the density on a bond between two like atoms of a non-metal or metalloid to those atoms.", "Electrons between the atoms, as in an electride, count as an atom's unless the density has a maximum there."], "values": {"mean_charges_e": {"La": 1.61, "Pd": -0.66, "Zn": 0.18}, "mean_basin_volumes_Å3": {"La": 22.2, "Pd": 19.7, "Zn": 13.3}}, "structure": {"cell": {"a": 5.58, "c": 3.999}, "sites": [["La", "1a", 0, 0, 0], ["Pd", "3g", 0.5, 0, 0.5], ["Zn", "2c", "1/3", "2/3", 0]], "relaxed_in": "r²SCAN", "starting_structure": "a calculated one, made by putting other elements into a structure from the Materials Project or the Crystallography Open Database and relaxing it with the learned potential PET-OMat"}, "ground_state": {"method": "r²SCAN", "program": "our DFT code", "energy_above_hull_meV_per_atom": 0, "magnetic_order": "none"}, "run_times": {"this_property": ["Our DFT code, r²SCAN single point with Bader charges (6 atoms, 972 k-points): 16 s on 4 vCPUs (AMD EPYC)."]}}